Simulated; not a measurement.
{"formula": "Ca2SnO4", "space_group": "Imma", "property": "point defect", "of": {"defect": "Sn on Ca's site", "site": ["Ca", "4a", 0, 0, 0]}, "method": {"name": "HSE06 supercell at one k-point, with the atoms held where r²SCAN left them after a search in PBEsol, and corrected for its size", "program": "VASP 6.6.1, with our DFT code for the band gap and the permittivities, and pydefect 0.10.1 for the correction"}, "notes": ["Charges from +2 to 0 were calculated, in a supercell of 70 atoms whose images lie 9.5 Å apart. There, at one mean-value k-point, away from Γ, VASP relaxed eleven defect structures with PBEsol, and then, with r²SCAN, the best at each charge that the defect held. A relaxation stops, often at its first step in the second functional, once it is predicted to gain under 4 meV more in the first or 8 meV in the second, and that gain is counted. One that runs out of steps may have up to 50 meV left. The size correction (after Kumagai and Oba) uses a static permittivity of 8.2 to 10.6 by axis. Of two sites it is on the one that is lowest at a charge of +2, by 1.25 eV in PBEsol. Its other charges were started only there, and on another site its levels may differ.", "VASP then ran HSE06 on three of the defect's structures and on the perfect cell, with the atoms held. Those are the states that were stable in r²SCAN or might become so, and the hybrid hasn't tested any other charge. The valence-band top is the perfect cell's highest level, moved by r²SCAN's step from its k-point to the true top, and the gap of 3.7 eV is HSE06's by our DFT code. These values leave out spin–orbit coupling, which hardly changes the ground state's gap.", "Only the nearest neighbours are listed, so longer bonds may be left out.", "The remaining notes are on the crystal's structure and ground state.", "The gap in r²SCAN is typically 20 to 30% too narrow, by our tests."], "caution": "Some of these results are doubtful; see the notes after them.", "values": {"host_band_gap_eV": 3.74, "stable_charges": null, "transition_levels": [{"charges": "+2/+1", "above_valence_band_eV": null, "below_conduction_band_eV": null}, {"charges": "+1/0", "above_valence_band_eV": null, "below_conduction_band_eV": null}]}, "structure": {"cell": {"a": 6.474, "b": 6.645, "c": 9.523}, "sites": [["Ca", "4a", 0, 0, 0], ["Ca", "4e", 0, 0.25, 0.6114], ["Sn", "4c", 0.25, 0.25, 0.25], ["O", "8h", 0, 0.0373, 0.2486], ["O", "8i", 0.24, 0.25, 0.0364]], "relaxed_in": "r²SCAN", "starting_structure": "a guess, made by putting other elements into another crystal's structure, and relaxing or resizing it with learned potentials"}, "ground_state": {"method": "r²SCAN", "program": "our DFT code", "energy_above_hull_meV_per_atom": 77, "magnetic_order": "none"}, "notes_on_the_results": {"notes": ["As the Fermi level rises through the gap, the defect's charge seems to go from +2 to +1, then 0. (+2/+1) isn't settled: at a charge of +1, the study in r²SCAN, with self-interaction taken out, traps its electron, and the hybrid binds it less than that study does, and by under 0.6 eV if at all, on a structure from that study. (+1/0) isn't settled: at a charge of +1, the study in r²SCAN, with self-interaction taken out, traps its electron, and the hybrid binds it less than that study does, and by under 0.6 eV if at all, on a structure from that study. It isn't known whether the defect can turn negative.", "Counting from the valence-band top, the study from r²SCAN's energies, in the same gap, has (+2/+1) at 3.18 eV; (+1/0) not settled. That study's energy at a charge of +1 isn't plain r²SCAN's, whose self-interaction tends to spread a carrier. The trapped electron's energy is taken from its orbital, as calculated in the same structure without that carrier. Not all of that study's levels are settled.", "At a charge of +2, it has 6 O at 2.06 to 2.15 Å, where Ca had 6 O at 2.30 to 2.38 Å.", "With self-interaction taken out, the study in r²SCAN traps an electron 0.56 eV from the conduction-band bottom, at a charge of +1. Methods can differ by half an eV or more on such a carrier, even on one structure.", "These further numbers aren't settled. A state at a charge of +1 isn't counted, since a carrier is bound less than in r²SCAN with its self-interaction taken out. If it is counted, then by HSE06's own states, at +2 and +1, (+2/+1) lies 0.07 eV below the conduction-band bottom. At a charge of +1 another structure lies 0.21 eV lower, but there a carrier has a wide orbital, which in so small a cell gains too much by exchange with itself.", "HSE06 often makes so wide a gap too narrow, by a few tenths of an eV or, in the widest, by over 2 eV, so levels may lie further from one edge or both than is given, and one just inside the true gap may be missed.", "The remaining notes are on the crystal's structure and ground state.", "The crystal lies 77 meV per atom above another structure of this formula, a measured one (COD 1529022) in space group Pbam."], "on_the_method": {"known_error": "This sort of defect wasn't checked systematically, but donors' levels deeper than 0.1 eV were 0.3 eV from measured ones on average, and anion vacancies' 0.5 eV."}}, "run_times": {"this_property": ["Our DFT code, r²SCAN single point (14 atoms, 48 k-points): 10 s on 4 vCPUs (AMD EPYC).", "Our DFT code, HSE06 single point with band energies (14 atoms, 48 k-points, bands at 2 k-points): 51 s on 16 vCPUs (AMD EPYC).", "Our DFT code, r²SCAN single point with band energies (14 atoms, 5×5×5 k-mesh, bands at 4 k-points): 15 s on 4 vCPUs (AMD EPYC).", "Our DFT code, r²SCAN DFPT Γ-point phonons, permittivity and Born charges with their ground state (14 atoms, 48 k-points, further k-points of its own for the field's response): 21 s on 16 vCPUs (AMD EPYC).", "pydefect, finite-size charge corrections, 17 runs: 2 to 6 s each on 4 vCPUs (AMD EPYC), summing to 51 s.", "Its runs, timed or not, include those on the perfect crystal, and the semilocal search for the defect's structures."]}}